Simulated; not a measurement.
{"title": "Selective deposition: binding and first reactions of BuSH [butanethiol] on Si₀.₅Ge₀.₅(100)-(2×1), with one H on each dimer atom", "notation": "A star marks what is bound to the surface.", "series": [{"series": "Selective deposition: BuSH [butanethiol] on each surface", "what_changes": "the surface"}, {"series": "Selective deposition: each inhibitor on Si₀.₅Ge₀.₅(100)-(2×1), with one H on each dimer atom", "what_changes": "the inhibitor"}], "method": {"slab": "The slab was cut from the bulk crystal, with 7 atomic layers and an H-capped back. The lowest 2 layers and their H are held. For this record DFT relaxed all but the 32 held atoms of the slab's 80 (Ge₂₈Si₂₈H₂₄), in a periodic cell of 11.07 by 11.07 Å at 90° (1.22 nm²) that is 32.5 Å high.", "dft": "Plane-wave PAW DFT, with a cutoff of 510 eV (around which the plane waves fade out), a 2×2 mesh of k-points shifted from Γ by 0.5 and 0.5 of a step, Gaussian smearing of 0.01 eV and a dipole correction. Each gas is one molecule in a box, at the same cutoff. Structures were converged on r²SCAN+rVV10's own forces, to 0.03 eV/Å unless a doubt says otherwise, by our optimiser, in which a learned potential only chooses the next point. Each energy is then a single point with a search for lower electronic states, magnetic ones included. The values in HSE06-D3(BJ), optB88-vdW, rev-vdW-DF2 and ωB97M-V are such single points on r²SCAN+rVV10's structures, and not those methods' own minima or saddles. The values on a finer k-mesh are single points on the same structures. ωB97M-V was run only where r²SCAN+rVV10 gives the slab a gap of over 1.2 eV in all the states concerned.", "search_for_poses": "Poses of the whole molecule were proposed by the learned potential PET-MAD-S 1.6.0 and another learned potential, from 240 starts and by brief heating. DFT relaxed 7 of the lowest. The bound state is the lowest that stayed whole, of those and of the reactions' own starts, and a lower one may exist.", "search_for_reactions": "The sorts of reaction were chosen by rule, from the molecule's groups and the face's sites. Each was searched with the potential PET-MAD (PET-MAD-S 1.6, learned from r²SCAN without spin), with D3(BJ) added, from many docked starts at a few sites of each kind and from the lowest poses, by climbing from half-made bonds and by driving them. A second search with a learned potential proposed further paths. DFT followed the likeliest paths of the likeliest sorts, going by their tops and by how firmly their products are held. A product is its own path's, and a lower one may lie at another site. A saddle has a negative curvature in DFT, and was followed down on both sides. No barrier was searched for between the gas, the bound state and a path's own start. A lower path, or another reaction altogether, may exist.", "warnings": "The optimiser's points go through the program's interface for dynamics, which can warn of a trajectory's energy whenever the search jumps to an unrelated structure. A real change of electronic state at a given structure shows against its single point, and is then listed as a doubt.", "states": "All of these are r²SCAN+rVV10's, unless a key names another method. An atom's number is its place in the cell, and a bonded neighbour is any atom within about 1.3 times the sum of the covalent radii, which at a saddle can be a mere contact. Energies count from the surface before the step, with any arriving gas far away. An imaginary wavenumber is from DFT's curvature along a direction that the optimiser's model gave, so its size is a lower limit. Bader's charges are left out where their basins were doubtful, and on a slab with covalent bonds between like atoms, where their signs can mislead. Löwdin's are on another scale, and are too positive by the electrons that their orbitals miss, as their mean shows. A slab's gap and edges are those of the whole thin slab at its k-points, surface states and underside included, so they aren't the material's own. Those points omit Γ, so they can overstate even the slab's gap, and serve only to compare states. Where a molecule has no bound empty level, its LUMO is a state of its box. The dipole is the whole cell's, and is positive where its positive end is on top. Lists of vibrations hold the other atoms still, and so can give a smaller imaginary one. Positions are those of the molecule and the atoms that hold it, with the vacuum along +z."}, "known_errors": ["This method's transition states missed our check against measurements: r²SCAN+rVV10 put 18 of 19, mostly of small molecules on silicon and metals, lower against the gas than experiments do, and was off by 0.38 eV on average (76% of their mean size, or 3.7 decades in a rate at 250 °C), and rev-vdW-DF2 by 0.30 eV (59%). A second check judged r²SCAN+rVV10's mean errors by pass marks that we fixed beforehand. Its measurements are mostly of small molecules, and its desorptions mostly of weakly bound ones, near 200 K. The 55 free-energy barriers to desorption from metals were 22% off, mostly too high, which passes, but is no better than guessing one value for all (rev-vdW-DF2 was 30% off, mostly too low, and misses). Without Au and Ag r²SCAN+rVV10's error is 32%, which would miss. The 31 on bare oxides and graphite were 18% off, which passes (rev-vdW-DF2 was 29% off, and misses). The 20 prefactors of desorption were 1.5 decades off, mostly too high, which only just passes, but is no better than guessing one value for all. The 16 free-energy barriers to a first reaction on metals were 26% off, mostly too low, which misses (rev-vdW-DF2 was 26% off, mostly too low, and misses). The 14 free-energy barriers to a layer's decomposition on metals were 51% off, mostly too high, which misses, and is no better than guessing one value for all (rev-vdW-DF2 was 50% off, and misses). The worst was four times too high, in a perfect layer that left its fragments no free site, and 3 more layers gave no value. The 10 chances that a precursor reacts at a collision were 4.2 decades off, too high in 8, which misses, and is no better than guessing one value for all (rev-vdW-DF2 was 4.0 decades off, too high in 8, and misses). About half of those references are our estimates from the dose that saturates a face, whereas the calculation is for its best site. The 12 chances that H₂ or CH₄ reacts at a collision with a metal were 1.6 decades off, too high in 12, which passes (rev-vdW-DF2 was 1.0 decades off, too high in 10, and passes). The 43 full layers' densities were 27% off, which misses. On metals the outcome was right for 42 of 43 molecules that react on heating, and 18 of 27 that leave whole, which misses. Another 5 of its slowest cases hadn't ended. No rate was checked for a precursor of Mo, Ru or Hf, on a native oxide, or for any precursor on a layer.", "In r²SCAN+rVV10, 39 bound states moved by 0.02 eV on average (1% of the binding), and by 0.2 eV at most. The tops of 34 fastest reactions moved by 0.11 eV (11% of the barrier): four were lower by 0.1 to 0.5 eV, and three were higher, the worst by 0.8 and 1.2 eV. Once a slower reaction's top fell by 0.5 eV, which made it the fastest. Both searches share their potentials and their rules for sites, so they can miss the same path.", "Outside the rates, energies are electronic ones, extrapolated to no smearing, with no zero-point, thermal or entropy terms and no spin–orbit coupling. They hold for this slab and coverage, and the slab's size wasn't varied for this case.", "The face is one ideal slab, without steps, defects or impurities other than any that its description names, and it carries one such molecule in each cell.", "These are calculated steps on ideal slabs, and no forecast of whether or where a film grows, even where the methods agree. A rule that we built on such steps called 22 of 50 published cases of selective deposition rightly (44%), where always saying “no selectivity” gets 25.", "Our H-terminated SiGe(100) is taken to keep all its H, but a dimer's loss of H₂ costs only 1.7 eV on average in r²SCAN+rVV10. So a hot face has some bare dimers, whose reactions are left out, and can outweigh those that are given."], "doubts": ["The alloy is one random arrangement, with each layer half Ge and every dimer Si–Ge, whereas Ge gathers at a real face."], "binding": {"value": {"quantity": "adsorption energy, which is negative where it binds. With its sign turned it's the barrier to desorption, if none lies in the way of adsorption", "eV": {"r²SCAN+rVV10": -0.39, "HSE06-D3(BJ)": -0.5, "optB88-vdW": -0.51, "rev-vdW-DF2": -0.38, "ωB97M-V": -0.49, "r²SCAN+rVV10 on a finer k-mesh": -0.39}, "agreement": "The slab's 5 methods with dispersion agree on the sign, and span 0.13 eV, or 33% of r²SCAN+rVV10's value."}, "relaxed_poses_above_the_lowest_in_r²SCAN+rVV10_eV": "0.00, 0.01, 0.02, 0.03, 0.05, 0.08, 0.09. These are the relaxations' own energies, before any search for a lower magnetic state.", "held_by": "no bond or hydrogen bond, going by distances", "shortest_distances_Å": {"its S to the face's Ge": 3.76}, "states": {"the surface alone": {"bonded_neighbours_Å": {"Ge52": "H76 1.54, Ge44 2.44, Ge45 2.45, Si49 2.45", "Ge56": "H80 1.54, Si48 2.40, Si51 2.44, Ge41 2.44"}, "loewdin_charges_e": {"Ge52": 0.08, "Ge56": 0.05, "mean of all atoms": 0.03}, "gap_eV": {"r²SCAN+rVV10": 1.68, "HSE06-D3(BJ)": 2.07}, "band_edges_from_the_vacuum_eV": {"r²SCAN+rVV10": {"highest_filled": -5.06, "lowest_empty": -3.38}, "HSE06-D3(BJ)": {"highest_filled": -5.27, "lowest_empty": -3.2}}, "dipole_e_Å": 0.01}, "the free molecule": {"bonded_neighbours_Å": {"S85": "H95 1.34, C84 1.82"}, "loewdin_charges_e": {"S85": -0.04, "mean of all atoms": 0.04}, "homo_lumo_gap_eV": {"r²SCAN+rVV10": 5.37, "HSE06-D3(BJ)": 5.76}}, "the bound molecule": {"bonded_neighbours_Å": {"Ge52": "H76 1.54, Ge44 2.44, Ge45 2.45, Si49 2.45", "Ge56": "H80 1.54, Si48 2.40, Si51 2.44, Ge41 2.45", "S85": "H95 1.34, C84 1.82"}, "loewdin_charges_e": {"Ge52": 0.08, "Ge56": 0.05, "S85": -0.02, "mean of all atoms": 0.03}, "gap_eV": {"r²SCAN+rVV10": 1.67, "HSE06-D3(BJ)": 2.07}, "dipole_e_Å": 0.23}}, "vibrations": {"method": "r²SCAN+rVV10, harmonic, with imaginary wavenumbers written as negative", "moving_atoms": "C4H10S", "zero_point_energy_less_the_reactants_eV": 0.02, "wavenumbers_per_cm": [3095, 3087, 3083, 3046, 3032, 3023, 3015, 3001, 2992, 2670, 1499, 1491, 1484, 1472, 1460, 1399, 1374, 1327, 1323, 1303, 1249, 1230, 1131, 1104, 1065, 1028, 955, 904, 857, 765, 730, 707, 397, 337, 264, 262, 174, 146, 129, 103, 57, 53, 39, 32, 25]}, "positions_Å": "Ge41 4.23 4.08 13.97; Ge44 6.83 1.44 13.96; Ge45 9.63 4.24 13.84; Si48 1.46 1.28 13.80; Si49 6.08 5.09 15.12; Si51 4.99 0.45 15.12; Ge52 7.78 3.33 15.17; Ge56 3.25 2.16 15.14; H76 8.24 3.00 16.60; H80 2.76 2.48 16.56; C81 1.84 6.40 18.77; C82 2.27 5.00 19.17; C83 3.62 4.62 18.55; C84 4.10 3.26 19.02; S85 5.62 2.69 18.18; H86 2.56 7.15 19.12; H87 1.79 6.50 17.68; H88 0.86 6.66 19.17; H89 1.52 4.27 18.84; H90 2.33 4.92 20.26; H91 3.54 4.63 17.46; H92 4.36 5.38 18.81; H93 3.37 2.49 18.79; H94 4.27 3.24 20.09; H95 6.37 3.77 18.47"}, "reactions": [{"sort": "scission of its S–H bond", "equation": "BuSH → SBu* + H*, by S–H scission, opening one of the face's Si–Ge bonds", "reacting_bonds": {"where_the_path's_search_began": "with the molecule's H brought to a GeH bonded to three Si, and its S to a SiH bonded to three Ge, across the bond between those", "bonds_to_form": ["H95–Ge50", "S85–Si53"], "bonds_to_break": ["S85–H95", "Ge50–Si53"]}, "outcome": "One saddle was found on the path.", "doubts": ["Some of these results are doubtful; see the notes after them."], "values": [{"quantity": "barrier, from the bound molecule to the highest saddle", "eV": {"r²SCAN+rVV10": 1.16, "HSE06-D3(BJ)": 1.15, "optB88-vdW": 1.03, "rev-vdW-DF2": 1.02, "ωB97M-V": 1.28, "r²SCAN+rVV10 on a finer k-mesh": 1.16}, "agreement": "The slab's 5 methods with dispersion span 0.26 eV, or 22% of r²SCAN+rVV10's value."}, {"quantity": "energy of the highest saddle, from the reactants apart", "eV": {"r²SCAN+rVV10": 0.76, "HSE06-D3(BJ)": 0.66, "optB88-vdW": 0.52, "rev-vdW-DF2": 0.64, "ωB97M-V": 0.8, "r²SCAN+rVV10 on a finer k-mesh": 0.76}, "agreement": "The slab's 5 methods with dispersion agree on the sign, and span 0.28 eV, or 37% of r²SCAN+rVV10's value."}, {"quantity": "reaction energy with all the products on the surface, from the reactants apart", "eV": {"r²SCAN+rVV10": -0.72, "HSE06-D3(BJ)": -0.8, "optB88-vdW": -0.83, "rev-vdW-DF2": -0.67, "ωB97M-V": -0.81, "r²SCAN+rVV10 on a finer k-mesh": -0.72}, "agreement": "The slab's 5 methods with dispersion agree on the sign, and span 0.16 eV, or 22% of r²SCAN+rVV10's value."}], "notes": ["Where two minima follow each other on the path, the saddle between them wasn't located. They can differ in conformation or in bonding."], "states": [{"state": "the path's start", "is": "a minimum", "energy_eV": -0.36, "lengths_Å": {"H95–Ge50": 3.79, "S85–Si53": 3.93, "S85–H95": 1.34, "Ge50–Si53": 2.44}, "bonded_neighbours_Å": {"Ge50": "H74 1.54, Si47 2.40, Si42 2.41, Si53 2.44", "Si53": "H77 1.49, Ge46 2.39, Ge45 2.39, Ge50 2.44", "S85": "H95 1.34, C84 1.83", "H95": "S85 1.34"}, "loewdin_charges_e": {"Ge50": 0.03, "Si53": 0.23, "S85": -0.02, "H95": 0.14, "mean of all atoms": 0.03}, "gap_eV": {"r²SCAN+rVV10": 1.67, "HSE06-D3(BJ)": 2.07}, "dipole_e_Å": 0.25}, {"state": "intermediate 1", "is": "a minimum", "energy_eV": 0.7, "lengths_Å": {"H95–Ge50": 3.11, "S85–Si53": 2.27, "S85–H95": 1.35, "Ge50–Si53": 3.39}}, {"state": "the saddle", "is": "a saddle", "energy_eV": 0.76, "lengths_Å": {"H95–Ge50": 2.71, "S85–Si53": 2.28, "S85–H95": 1.36, "Ge50–Si53": 3.68}, "angles_deg": {"S85–H95–Ge50": 112, "Si53–Ge50–H95": 48, "H95–S85–Si53": 96, "Ge50–Si53–S85": 66}, "imaginary_wavenumber_per_cm": 83, "bonded_neighbours_Å": {"Ge50": "H74 1.57, Si47 2.41, Si42 2.42", "Si53": "H77 1.50, S85 2.28, Ge46 2.36, Ge45 2.38", "S85": "H95 1.36, C84 1.84, Si53 2.28", "H95": "S85 1.36"}, "loewdin_charges_e": {"Ge50": -0.34, "Si53": 0.35, "S85": 0.32, "H95": 0.18, "mean of all atoms": 0.03}, "gap_eV": {"r²SCAN+rVV10": 1.63, "HSE06-D3(BJ)": 2.01}, "dipole_e_Å": 0.61}, {"state": "the path's end", "is": "a minimum", "energy_eV": -0.72, "lengths_Å": {"H95–Ge50": 1.53, "S85–Si53": 2.14, "S85–H95": 2.61, "Ge50–Si53": 4.28}, "bonded_neighbours_Å": {"Ge50": "H95 1.53, H74 1.54, Si47 2.38, Si42 2.39", "Si53": "H77 1.50, S85 2.14, Ge46 2.39, Ge45 2.39", "S85": "C84 1.84, Si53 2.14", "H95": "Ge50 1.53"}, "loewdin_charges_e": {"Ge50": 0.12, "Si53": 0.41, "S85": -0.09, "H95": -0.02, "mean of all atoms": 0.03}, "gap_eV": {"r²SCAN+rVV10": 1.7, "HSE06-D3(BJ)": 2.1}, "dipole_e_Å": 0.16}], "vibrations_at_its_top": {"method": "r²SCAN+rVV10, harmonic, with imaginary wavenumbers written as negative", "moving_atoms": "C4H11SSi", "zero_point_energy_less_the_reactants_eV": 0.03, "wavenumbers_per_cm": [3104, 3101, 3089, 3055, 3040, 3031, 3018, 3010, 2998, 2502, 2118, 1501, 1493, 1486, 1475, 1446, 1401, 1379, 1336, 1323, 1304, 1235, 1222, 1120, 1078, 1063, 1026, 918, 908, 819, 779, 733, 686, 667, 621, 518, 396, 367, 356, 303, 257, 240, 177, 157, 125, 112, 95, 69, 39, 21, -89]}, "positions_Å": {"the saddle": "Si42 7.04 6.94 13.91; Ge45 9.61 4.17 13.81; Ge46 12.41 7.03 13.90; Si47 9.68 9.57 13.99; Ge50 8.63 7.95 15.42; Si53 11.22 5.37 15.08; H74 7.64 8.91 16.18; H77 12.26 4.38 15.54; C81 13.67 2.24 19.71; C82 12.31 2.42 19.07; C83 12.09 3.85 18.58; C84 10.73 4.00 17.92; S85 10.54 5.70 17.23; H86 14.47 2.45 19.00; H87 13.80 2.90 20.57; H88 13.81 1.21 20.06; H89 11.52 2.16 19.78; H90 12.20 1.74 18.22; H91 12.18 4.55 19.42; H92 12.88 4.11 17.86; H93 9.92 3.88 18.64; H94 10.59 3.29 17.11; H95 9.21 5.78 16.94", "the path's end": "Si42 6.96 6.88 13.85; Ge45 9.67 4.20 13.85; Ge46 12.37 6.98 13.97; Si47 9.75 9.67 13.91; Ge50 8.25 8.36 15.21; Si53 11.25 5.31 15.25; H74 7.27 9.31 15.91; H77 12.31 4.27 15.45; C81 13.92 2.41 19.76; C82 12.53 2.56 19.15; C83 12.28 3.96 18.60; C84 10.90 4.08 17.98; S85 10.57 5.73 17.24; H86 14.69 2.63 19.02; H87 14.05 3.09 20.60; H88 14.09 1.39 20.12; H89 11.77 2.32 19.89; H90 12.41 1.83 18.34; H91 12.40 4.70 19.39; H92 13.04 4.19 17.84; H93 10.12 3.95 18.74; H94 10.74 3.31 17.23; H95 8.99 7.59 16.31"}, "notes_on_the_results": {"doubts": ["Ge50–Si53 parted between the path's start and intermediate 1, where no saddle was located, so the saddles given are those of other parts of the step.", "Intermediate 1 lies 1.06 eV above the path's start. No path up to it was converged, so a higher saddle may lie there."]}}, {"sort": "coupling of its S–H with the face's Si–H, which frees H₂", "equation": "Si–H* + BuSH → Si–SBu* + H₂", "reacting_bonds": {"where_the_path's_search_began": "at a SiH bonded to three Ge, with that group's own hydrogen", "bonds_to_form": ["H77–H95", "S85–Si53"], "bonds_to_break": ["Si53–H77", "S85–H95"]}, "outcome": "One saddle was found on the path.", "values": [{"quantity": "barrier, from the bound molecule to the highest saddle", "eV": {"r²SCAN+rVV10": 1.56, "HSE06-D3(BJ)": 1.61, "optB88-vdW": 1.53, "rev-vdW-DF2": 1.46, "ωB97M-V": 1.98, "r²SCAN+rVV10 on a finer k-mesh": 1.56}, "agreement": "The slab's 5 methods with dispersion span 0.52 eV, or 33% of r²SCAN+rVV10's value."}, {"quantity": "energy of the highest saddle, from the reactants apart", "eV": {"r²SCAN+rVV10": 1.16, "HSE06-D3(BJ)": 1.12, "optB88-vdW": 1.02, "rev-vdW-DF2": 1.08, "ωB97M-V": 1.49, "r²SCAN+rVV10 on a finer k-mesh": 1.17}, "agreement": "The slab's 5 methods with dispersion agree on the sign, and span 0.47 eV, or 41% of r²SCAN+rVV10's value."}, {"quantity": "reaction energy with all the products on the surface, from the reactants apart", "eV": {"r²SCAN+rVV10": -0.84, "HSE06-D3(BJ)": -0.94, "optB88-vdW": -1.0, "rev-vdW-DF2": -0.86, "ωB97M-V": -0.84, "r²SCAN+rVV10 on a finer k-mesh": -0.83}, "agreement": "The slab's 5 methods with dispersion agree on the sign, and span 0.16 eV, or 19% of r²SCAN+rVV10's value."}, {"quantity": "reaction energy with the by-product in the gas, from the reactants apart", "eV": {"r²SCAN+rVV10": -0.79, "HSE06-D3(BJ)": -0.87, "optB88-vdW": -0.93, "rev-vdW-DF2": -0.81, "ωB97M-V": -0.78, "r²SCAN+rVV10 on a finer k-mesh": -0.79}, "agreement": "The slab's 5 methods with dispersion agree on the sign, and span 0.15 eV, or 19% of r²SCAN+rVV10's value."}, {"quantity": "desorption energy of the by-product, which includes the surface's relaxation afterwards, with no barrier searched for", "eV": {"r²SCAN+rVV10": 0.04, "HSE06-D3(BJ)": 0.07, "optB88-vdW": 0.07, "rev-vdW-DF2": 0.05, "ωB97M-V": 0.06, "r²SCAN+rVV10 on a finer k-mesh": 0.04}, "agreement": "The slab's 5 methods with dispersion agree on the sign, and span 0.03 eV, about a value near zero."}], "states": [{"state": "the saddle", "is": "a saddle", "energy_eV": 1.16, "lengths_Å": {"H77–H95": 1.13, "S85–Si53": 2.41, "Si53–H77": 1.69, "S85–H95": 1.56}, "angles_deg": {"Si53–H77–H95": 86, "S85–H95–H77": 144, "H77–Si53–S85": 75, "H95–S85–Si53": 54}, "imaginary_wavenumber_per_cm": 1163, "bonded_neighbours_Å": {"Si53": "H77 1.69, S85 2.41, Ge50 2.43, Ge45 2.44, Ge46 2.48", "H77": "Si53 1.69", "S85": "H95 1.56, C84 1.84, Si53 2.41", "H95": "S85 1.56"}, "loewdin_charges_e": {"Si53": 0.35, "H77": -0.14, "S85": 0.02, "H95": 0.15, "mean of all atoms": 0.03}, "gap_eV": {"r²SCAN+rVV10": 1.57, "HSE06-D3(BJ)": 1.94}, "dipole_e_Å": 0.27}, {"state": "the path's end", "is": "a minimum", "energy_eV": -0.84, "lengths_Å": {"H77–H95": 0.74, "S85–Si53": 2.13, "Si53–H77": 5.15, "S85–H95": 3.19}, "bonded_neighbours_Å": {"Si53": "S85 2.13, Ge46 2.39, Ge45 2.41, Ge50 2.43", "H77": "H95 0.74", "S85": "C84 1.84, Si53 2.13", "H95": "H77 0.74"}, "loewdin_charges_e": {"Si53": 0.32, "H77": 0.04, "S85": -0.07, "H95": 0.03, "mean of all atoms": 0.03}, "gap_eV": {"r²SCAN+rVV10": 1.65, "HSE06-D3(BJ)": 2.04}, "dipole_e_Å": 0.05}, {"state": "the surface after the step", "is": "a minimum", "lengths_Å": {"S85–Si53": 2.13}, "bonded_neighbours_Å": {"Si53": "S85 2.13, Ge46 2.39, Ge45 2.41, Ge50 2.43", "S85": "C84 1.84, Si53 2.13"}, "loewdin_charges_e": {"Si53": 0.32, "S85": -0.07, "mean of all atoms": 0.03}, "gap_eV": {"r²SCAN+rVV10": 1.65, "HSE06-D3(BJ)": 2.04}, "band_edges_from_the_vacuum_eV": {"r²SCAN+rVV10": {"highest_filled": -4.96, "lowest_empty": -3.32}, "HSE06-D3(BJ)": {"highest_filled": -5.19, "lowest_empty": -3.15}}, "dipole_e_Å": 0.06}]}, {"sort": "coupling of its S–H with the face's Ge–H, which frees H₂", "equation": "Ge–H* + BuSH → Ge–SBu* + H₂", "reacting_bonds": {"where_the_path's_search_began": "at a GeH bonded to two Ge and one Si, with that group's own hydrogen", "bonds_to_form": ["H76–H95", "S85–Ge52"], "bonds_to_break": ["Ge52–H76", "S85–H95"]}, "outcome": "One saddle was found on the path.", "values": [{"quantity": "barrier, from the bound molecule to the highest saddle", "eV": {"r²SCAN+rVV10": 1.7, "HSE06-D3(BJ)": 1.69, "optB88-vdW": 1.48, "rev-vdW-DF2": 1.43, "r²SCAN+rVV10 on a finer k-mesh": 1.7}, "agreement": "The slab's 4 methods with dispersion span 0.27 eV, or 16% of r²SCAN+rVV10's value."}, {"quantity": "energy of the highest saddle, from the reactants apart", "eV": {"r²SCAN+rVV10": 1.31, "HSE06-D3(BJ)": 1.19, "optB88-vdW": 0.97, "rev-vdW-DF2": 1.05, "r²SCAN+rVV10 on a finer k-mesh": 1.31}, "agreement": "The slab's 4 methods with dispersion agree on the sign, and span 0.34 eV, or 26% of r²SCAN+rVV10's value."}, {"quantity": "reaction energy with all the products on the surface, from the reactants apart", "eV": {"r²SCAN+rVV10": -0.59, "HSE06-D3(BJ)": -0.69, "optB88-vdW": -0.81, "rev-vdW-DF2": -0.66, "r²SCAN+rVV10 on a finer k-mesh": -0.59}, "agreement": "The slab's 4 methods with dispersion agree on the sign, and span 0.22 eV, or 37% of r²SCAN+rVV10's value."}, {"quantity": "reaction energy with the by-product in the gas, from the reactants apart", "eV": {"r²SCAN+rVV10": -0.57, "HSE06-D3(BJ)": -0.63, "optB88-vdW": -0.76, "rev-vdW-DF2": -0.62, "r²SCAN+rVV10 on a finer k-mesh": -0.57}, "agreement": "The slab's 4 methods with dispersion agree on the sign, and span 0.19 eV, or 33% of r²SCAN+rVV10's value."}, {"quantity": "desorption energy of the by-product, which includes the surface's relaxation afterwards, with no barrier searched for", "eV": {"r²SCAN+rVV10": 0.02, "HSE06-D3(BJ)": 0.05, "optB88-vdW": 0.05, "rev-vdW-DF2": 0.04, "r²SCAN+rVV10 on a finer k-mesh": 0.02}, "agreement": "The slab's 4 methods with dispersion agree on the sign, and span 0.03 eV."}], "notes": ["Where two minima follow each other on the path, the saddle between them wasn't located. They can differ in conformation or in bonding."], "states": [{"state": "the saddle", "is": "a saddle", "energy_eV": 1.31, "lengths_Å": {"H76–H95": 0.78, "S85–Ge52": 3.76, "Ge52–H76": 2.2, "S85–H95": 2.35}, "angles_deg": {"Ge52–H76–H95": 92, "S85–H95–H76": 173, "H76–Ge52–S85": 56, "H95–S85–Ge52": 37}, "imaginary_wavenumber_per_cm": 229, "bonded_neighbours_Å": {"Ge52": "Ge44 2.40, Ge45 2.42, Si49 2.45", "H76": "H95 0.78", "S85": "C84 1.83, Si47 2.33", "H95": "H76 0.78"}, "loewdin_charges_e": {"Ge52": 0.23, "H76": 0.03, "S85": -0.19, "H95": 0.09, "mean of all atoms": 0.03}, "gap_eV": {"r²SCAN+rVV10": 0.76, "HSE06-D3(BJ)": 1.11}, "dipole_e_Å": 0.25, "other_bonds_since_the_reactants": "Si47–S85 formed"}, {"state": "the path's end", "is": "a minimum", "energy_eV": -0.59, "lengths_Å": {"H76–H95": 0.74, "S85–Ge52": 2.24, "Ge52–H76": 6.0, "S85–H95": 4.45}, "bonded_neighbours_Å": {"Ge52": "S85 2.24, Ge45 2.46, Ge44 2.46, Si49 2.47", "H76": "H95 0.74", "S85": "C84 1.84, Ge52 2.24", "H95": "H76 0.74"}, "loewdin_charges_e": {"Ge52": 0.17, "H76": 0.04, "S85": -0.09, "H95": 0.03, "mean of all atoms": 0.03}, "gap_eV": {"r²SCAN+rVV10": 1.62, "HSE06-D3(BJ)": 2.02}, "dipole_e_Å": 0.15}, {"state": "the surface after the step", "is": "a minimum", "lengths_Å": {"S85–Ge52": 2.24}, "bonded_neighbours_Å": {"Ge52": "S85 2.24, Ge45 2.46, Ge44 2.46, Si49 2.47", "S85": "C84 1.84, Ge52 2.24"}, "loewdin_charges_e": {"Ge52": 0.17, "S85": -0.09, "mean of all atoms": 0.03}, "gap_eV": {"r²SCAN+rVV10": 1.62, "HSE06-D3(BJ)": 2.02}, "band_edges_from_the_vacuum_eV": {"r²SCAN+rVV10": {"highest_filled": -4.81, "lowest_empty": -3.19}, "HSE06-D3(BJ)": {"highest_filled": -5.04, "lowest_empty": -3.02}}, "dipole_e_Å": 0.15}]}], "rates": {"about": "Rates are by transition-state theory, from each named method's energies on r²SCAN+rVV10's structures, with a value for each temperature. The spread is the range of the methods' logarithms. rev-vdW-DF2 and optB88-vdW are close kin, so their agreement shows little. Gases are ideal, with their translation, rigid rotation, symmetry number and spin. Calculated vibrations are r²SCAN+rVV10's harmonic ones, of the whole molecule and of the surface's light atoms that it engages. A small imaginary one counts as real, and any under 50 cm⁻¹ is raised to that. Estimated vibrations come from a rule of ours, which turns a gas's rigid motions into soft vibrations and is fitted to calculated ones, so their prefactors are only typical ones. On 919 calculated states, most of them outside that fit, it misses the free energy's thermal part by 12% on average (about 13-fold in a rate at 280 °C), and by far more with bulky ligands, so it's shifted to match a like calculated state where there is one. Every site is taken to cover 0.2 nm², to match the calculated one, to ignore its neighbours and to trap each molecule that strikes it while it's empty. Desorption follows from that by detailed balance. “At once” marks a constant over kT/h, about 10¹³ s⁻¹, where this theory fails and no spread is given. A reaction's rate is how fast an unreacted site is converted for good, if that were its only reaction. A product can fall back until its by-product leaves, or until a further step uses it up, which is assumed to take a second. Only the time that a site spends unreacted is counted, so a rate can exceed that step's. The rate includes the wait for a molecule, so it can't exceed the collisions, and methods that all reach that limit may still differ on the barrier. Tunnelling, other conformers and a weakly bound molecule's free gliding are left out, so the spread isn't the whole error. These are single steps on an ideal face, and not rates of growth.", "celsius": [150, 250, 350, 450], "gas_pressure_Pa": 10, "log10_collisions_with_a_site_per_second": [4.4, 4.4, 4.3, 4.3], "the_whole_molecule": {"vibrations": "calculated", "entropy_of_adsorption_J_per_mol_K_at_250_C_and_1_bar": -162, "desorption": {"log10_rate_constant_per_second": {"r²SCAN+rVV10": ["at once", "at once", "at once", "at once"], "rev-vdW-DF2": ["at once", "at once", "at once", "at once"], "optB88-vdW": [11.8, 12.7, "at once", "at once"], "HSE06-D3(BJ)": [12.0, 12.9, "at once", "at once"], "ωB97M-V": [12.1, 13.0, "at once", "at once"]}}, "log10_share_of_sites_taken_if_it_did_not_react": {"r²SCAN+rVV10": [-8.8, -9.5, -9.9, -10.3], "rev-vdW-DF2": [-8.9, -9.6, -10.1, -10.4], "optB88-vdW": [-7.4, -8.4, -9.0, -9.4], "HSE06-D3(BJ)": [-7.5, -8.5, -9.1, -9.5], "ωB97M-V": [-7.7, -8.6, -9.2, -9.6], "spread": [1.5, 1.2, 1.1, 1.0]}}, "reactions": [{"equation": "BuSH → SBu* + H*, by S–H scission, opening one of the face's Si–Ge bonds", "note": "By r²SCAN+rVV10 at 350 °C its product mostly falls back, so its rate rests on the assumed further step, and would be higher if that is quicker.", "vibrations": "calculated", "over_its_transition_state_from_the_bound_molecule": {"log10_prefactor_per_second_at_250_C": 11.5, "arrhenius_activation_energy_eV_at_250_C": {"r²SCAN+rVV10": 1.15, "rev-vdW-DF2": 1.02, "optB88-vdW": 1.02, "HSE06-D3(BJ)": 1.15, "ωB97M-V": 1.28}, "log10_rate_constant_per_second": {"r²SCAN+rVV10": [-2.2, 0.4, 2.2, 3.5], "rev-vdW-DF2": [-0.6, 1.7, 3.3, 4.4], "optB88-vdW": [-0.7, 1.6, 3.2, 4.4], "HSE06-D3(BJ)": [-2.2, 0.4, 2.2, 3.5], "ωB97M-V": [-3.7, -0.8, 1.2, 2.6], "spread": [3.1, 2.5, 2.1, 1.8]}}, "log10_reverse_rate_constant_per_second": {"r²SCAN+rVV10": [-5.4, -1.9, 0.4, 2.1], "rev-vdW-DF2": [-3.3, -0.3, 1.8, 3.3], "optB88-vdW": [-3.8, -0.6, 1.5, 3.0], "HSE06-D3(BJ)": [-5.1, -1.7, 0.6, 2.2], "ωB97M-V": [-6.8, -3.1, -0.6, 1.2], "spread": [3.5, 2.8, 2.4, 2.1]}, "log10_rate_of_first_reaching_its_product_per_site_per_second": {"r²SCAN+rVV10": [-11.0, -9.1, -7.7, -6.8], "rev-vdW-DF2": [-9.5, -7.9, -6.8, -5.9], "optB88-vdW": [-8.0, -6.7, -5.8, -5.1], "HSE06-D3(BJ)": [-9.7, -8.1, -6.9, -6.0], "ωB97M-V": [-11.4, -9.4, -8.0, -7.0], "spread": [3.4, 2.7, 2.2, 1.9]}, "log10_rate_per_site_per_second_if_it_were_the_only_reaction": {"r²SCAN+rVV10": [-11.0, -9.1, -8.3, -8.9], "rev-vdW-DF2": [-9.5, -8.1, -8.6, -9.2], "optB88-vdW": [-8.0, -6.8, -7.3, -8.1], "HSE06-D3(BJ)": [-9.7, -8.1, -7.6, -8.3], "ωB97M-V": [-11.4, -9.4, -8.1, -8.3], "spread": [3.4, 2.6, 1.3, 1.1]}}, {"equation": "Si–H* + BuSH → Si–SBu* + H₂", "vibrations": "calculated", "over_its_transition_state_from_the_bound_molecule": {"log10_prefactor_per_second_at_250_C": 11.9, "arrhenius_activation_energy_eV_at_250_C": {"r²SCAN+rVV10": 1.46, "rev-vdW-DF2": 1.36, "optB88-vdW": 1.44, "HSE06-D3(BJ)": 1.52, "ωB97M-V": 1.88}, "log10_rate_constant_per_second": {"r²SCAN+rVV10": [-5.5, -2.2, 0.1, 1.7], "rev-vdW-DF2": [-4.3, -1.2, 0.9, 2.4], "optB88-vdW": [-5.2, -1.9, 0.3, 1.9], "HSE06-D3(BJ)": [-6.2, -2.7, -0.4, 1.3], "ωB97M-V": [-10.5, -6.3, -3.3, -1.2], "spread": [6.2, 5.1, 4.2, 3.6]}}, "log10_reverse_rate_constant_per_second": {"r²SCAN+rVV10": [-13.4, -9.0, -6.0, -3.9], "rev-vdW-DF2": [-12.6, -8.4, -5.5, -3.4], "optB88-vdW": [-13.6, -9.2, -6.2, -4.0], "HSE06-D3(BJ)": [-14.0, -9.5, -6.5, -4.3], "ωB97M-V": [-17.3, -12.2, -8.7, -6.2], "spread": [4.7, 3.8, 3.2, 2.8]}, "desorption_of_its_by_product": {"log10_prefactor_per_second_at_250_C": 12.0, "log10_rate_constant_per_second": {"r²SCAN+rVV10": [12.5, 12.4, 12.4, 12.3], "rev-vdW-DF2": [12.4, 12.3, 12.3, 12.2], "optB88-vdW": [12.2, 12.2, 12.1, 12.1], "HSE06-D3(BJ)": [12.2, 12.2, 12.1, 12.1], "ωB97M-V": [12.3, 12.3, 12.2, 12.2], "spread": [0.3, 0.2, 0.3, 0.2]}}, "log10_chance_that_a_colliding_molecule_reacts_before_it_leaves": {"r²SCAN+rVV10": [-18.7, -16.0, -14.2, -12.8], "rev-vdW-DF2": [-17.7, -15.2, -13.5, -12.3], "optB88-vdW": [-17.0, -14.7, -13.1, -11.9], "HSE06-D3(BJ)": [-18.1, -15.6, -13.8, -12.5], "ωB97M-V": [-22.6, -19.2, -16.9, -15.2], "spread": [5.6, 4.5, 3.8, 3.3]}, "log10_rate_per_site_per_second_if_it_were_the_only_reaction": {"r²SCAN+rVV10": [-14.2, -11.6, -9.9, -8.5], "rev-vdW-DF2": [-13.3, -10.9, -9.2, -8.0], "optB88-vdW": [-12.6, -10.3, -8.7, -7.6], "HSE06-D3(BJ)": [-13.7, -11.2, -9.5, -8.2], "ωB97M-V": [-18.2, -14.8, -12.5, -10.8], "spread": [5.6, 4.5, 3.8, 3.2]}}, {"equation": "Ge–H* + BuSH → Ge–SBu* + H₂", "vibrations": "calculated and estimated", "over_its_transition_state_from_the_bound_molecule": {"log10_prefactor_per_second_at_250_C": 11.5, "log10_rate_constant_per_second": {"r²SCAN+rVV10": [-8.7, -4.9, -2.2, -0.3], "rev-vdW-DF2": [-5.5, -2.2, 0.0, 1.6], "optB88-vdW": [-6.0, -2.7, -0.4, 1.2], "HSE06-D3(BJ)": [-8.6, -4.7, -2.1, -0.2], "spread": [3.2, 2.7, 2.2, 1.9]}}, "log10_rate_per_site_per_second_if_it_were_the_only_reaction": {"r²SCAN+rVV10": [-17.5, -14.3, -12.2, -10.6], "rev-vdW-DF2": [-14.4, -11.8, -10.1, -8.8], "optB88-vdW": [-13.4, -11.0, -9.4, -8.2], "HSE06-D3(BJ)": [-16.1, -13.2, -11.2, -9.8], "spread": [4.1, 3.3, 2.8, 2.4]}}]}, "run_times": ["placing of the adsorbate's starts, by geometry alone: 4 s on 4 vCPUs (AMD EPYC).", "relaxations with a learned potential, and not DFT, 2 runs (95 atoms): 2 to 40 s each on one shared H100.", "anneals by molecular dynamics, and relaxations with a learned potential, and not DFT, 4 runs (93 to 95 atoms): 25 to 58 s each on one shared H100.", "search for poses with the learned potential PET-MAD-S 1.6.0 and D3 (95 atoms): 1,555 s on 16 vCPUs (AMD EPYC).", "r²SCAN+rVV10 relaxation, with the learned potential PET-MAD choosing the steps, 16 runs (80 to 95 atoms): 50 to 237 s each on 16 vCPUs (AMD EPYC, Intel Xeon).", "r²SCAN+rVV10 single point, with a search for lower electronic states, 23 runs (80 to 95 atoms): 87 to 1,007 s each on 16 vCPUs (AMD EPYC, Intel Xeon).", "r²SCAN+rVV10 relaxation of a molecule in the DFT code, with the learned potential PET-MAD choosing the steps, 3 runs (2 to 15 atoms): 18 to 54 s each on 8 vCPUs (AMD EPYC, Intel Xeon).", "r²SCAN+rVV10 single point of a molecule in the DFT code, with a search for lower electronic states, 6 runs (2 to 15 atoms): 28 to 103 s each on 8 vCPUs (AMD EPYC, Intel Xeon).", "search for the step's paths with the learned potential PET-MAD and D3(BJ), 3 runs (95 atoms): 2,303 to 2,852 s each on 16 vCPUs (AMD EPYC, Intel Xeon).", "first guesses at the step's saddles with the learned potential PET-MAD and D3(BJ), 3 runs (95 atoms): 191 to 420 s each on 16 vCPUs (AMD EPYC, Intel Xeon).", "searches for saddles and their ends with a learned potential, and not DFT, 9 runs (95 atoms): 32 to 358 s each on one shared H100.", "turning groups about their bonds, with no energies, 3 runs: 3 s each on 4 vCPUs (AMD EPYC).", "checks of the proposed structures with the learned potential PET-MAD and D3(BJ), 3 runs (95 atoms): 49 to 75 s each on 8 vCPUs (AMD EPYC).", "r²SCAN+rVV10 search for saddles and their ends in the DFT code, with the learned potential PET-MAD choosing the steps, 3 runs (95 atoms): 1,258 to 6,457 s each on 32 vCPUs (Intel Xeon).", "rev-vdW-DF2 single point of a molecule in the DFT code, with a search for lower electronic states, 3 runs (2 to 15 atoms): 13 to 38 s each on 8 vCPUs (AMD EPYC, Intel Xeon).", "optB88-vdW single point of a molecule in the DFT code, with a search for lower electronic states, 3 runs (2 to 15 atoms): 15 to 36 s each on 8 vCPUs (AMD EPYC, Intel Xeon).", "HSE06-D3(BJ) single point of a molecule in the DFT code, with a search for lower electronic states, 3 runs (2 to 15 atoms): 13 to 40 s each on 8 vCPUs (AMD EPYC, Intel Xeon).", "ωB97M-V single point of a molecule in the DFT code, with a search for lower electronic states, 2 runs (2 to 15 atoms): 42 to 89 s each on 8 vCPUs (AMD EPYC, Intel Xeon).", "rev-vdW-DF2 single point, with a search for lower electronic states, 2 runs (80 to 95 atoms): 55 to 67 s each on 16 vCPUs (AMD EPYC).", "optB88-vdW single point, with a search for lower electronic states, 2 runs (80 to 95 atoms): 49 to 104 s each on 16 vCPUs (AMD EPYC).", "HSE06-D3(BJ) single point, with a search for lower electronic states, 2 runs (80 to 95 atoms): 524 to 1,310 s each on 16 vCPUs (AMD EPYC, Intel Xeon).", "ωB97M-V single point, with a search for lower electronic states, 2 runs (80 to 95 atoms): 1,666 to 6,236 s each on 16 vCPUs (AMD EPYC, Intel Xeon).", "rev-vdW-DF2 single points on 3 structures in the DFT code, with a search for lower electronic states (95 atoms): 685 s on 16 vCPUs (Intel Xeon).", "optB88-vdW single points on 3 structures in the DFT code, with a search for lower electronic states (95 atoms): 404 s on 16 vCPUs (AMD EPYC).", "HSE06-D3(BJ) single points on 3 structures in the DFT code, with a search for lower electronic states (95 atoms): 3,016 s on 16 vCPUs (Intel Xeon).", "ωB97M-V single points on 3 structures in the DFT code, with a search for lower electronic states (95 atoms): 5,807 s on 16 vCPUs (AMD EPYC).", "r²SCAN+rVV10 single points on 3 structures in the DFT code, with a search for lower electronic states (95 atoms): 844 s on 16 vCPUs (AMD EPYC).", "rev-vdW-DF2 single points on 4 structures in the DFT code, with a search for lower electronic states, 2 runs (95 atoms): 360 to 695 s each on 16 vCPUs (AMD EPYC, Intel Xeon).", "optB88-vdW single points on 4 structures in the DFT code, with a search for lower electronic states, 2 runs (95 atoms): 293 to 351 s each on 16 vCPUs (AMD EPYC).", "HSE06-D3(BJ) single points on 4 structures in the DFT code, with a search for lower electronic states, 2 runs (95 atoms): 2,695 to 2,816 s each on 16 vCPUs (AMD EPYC, Intel Xeon).", "r²SCAN+rVV10 single points on 4 structures in the DFT code, with a search for lower electronic states, 2 runs (95 atoms): 3,776 to 4,157 s each on 16 vCPUs (Intel Xeon).", "ωB97M-V single points on 4 structures in the DFT code, with a search for lower electronic states (95 atoms): 10,779 s on 16 vCPUs (AMD EPYC).", "r²SCAN+rVV10 force constants by finite differences in the DFT code, 13 runs (80 to 95 atoms): 181 to 2,941 s each on 16 vCPUs (AMD EPYC, Intel Xeon).", "r²SCAN+rVV10 force constants by finite differences in the DFT code, 2 runs (2 to 15 atoms): 62 to 335 s each on 8 vCPUs (AMD EPYC, Intel Xeon)."]}